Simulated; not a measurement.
{"formula": "Ca2Ni2Ga", "space_group": "Immm", "property": "orbital make-up of the electronic states", "method": {"name": "r²SCAN, with Löwdin's projections of the states", "program": "our DFT code", "known_error": "In our tests on 61 crystals, our DFT code and VASP agreed within 0.05 eV on a centre and 1 point on a share nine times in ten, but another choice of orbitals often changes a share by 10 to 60% of itself, and typically moves a centre by 0.1 eV, or by 0.3 for an early metal's d and 0.7 for a metal's p."}, "notes": ["Our DFT code projects the states on free atoms' orbitals, made orthogonal by Löwdin's method, and our own script averages over energy, so counts and shares are approximate.", "A shell's centre is the mean energy of the middle 80% of its filled states, over all its element's atoms, and its marks are the means around their 10% and 90% points. Its count includes its share of the bonds, so a formally empty shell has one too.", "Energies are from the Fermi level, and states are counted down to −12 eV, or −17 for Ga 4s and Ga 4p. A shell may have gaps between its marks, so its centre is a mean and needn't be a level. Weight in a distant band can pull a mark far out, and the centre too.", "Densities of states are of both spins, and are converged to about 5%, except beside narrow peaks and in dips. Those at the Fermi level are averaged over about 0.1 eV, so beside a steep edge they take in its tail.", "The rest of the states lies in shells that aren't named, such as most elements' outer s, or in no orbital, as between the atoms. Most metals' empty p shells aren't projected on, so their neighbours' counts and shares take in part of that weight.", "The empty d shell of Ca is projected on for the shares, and not for the counts.", "The d shell of Ca is wide enough to take in part of the neighbours' states, so its weight at the Fermi level can be too high."], "values": {"filled_shells": {"Ni 3d": {"electrons_per_atom": 9.0, "centre_eV": -1.59, "lower_mark_eV": -2.5, "upper_mark_eV": -0.8}, "Ga 4s": {"electrons_per_atom": 1.5, "centre_eV": -6.6, "lower_mark_eV": -7.8, "upper_mark_eV": -2.1}, "Ga 4p": {"electrons_per_atom": 3.0, "centre_eV": -2.55, "lower_mark_eV": -4.3, "upper_mark_eV": -0.4}}, "states_at_the_fermi_level_per_eV_per_atom": 0.46, "mean_states_per_eV_per_atom_in_ranges_from_the_fermi_level": {"−1.5 to 0 eV": 1.36, "−0.3 to 0 eV": 0.52, "0 to 0.3 eV": 0.49, "0 to 1.5 eV": 0.57}, "shares_at_the_fermi_level_percent": {"Ni 3d": 33, "Ga 4p": 27, "Ca 3d": 20, "Ga 4s": 2, "the rest": 18}, "states_at_the_fermi_level_per_eV_per_atom_of_its_element": {"Ca 3d": 0.23, "Ni 3d": 0.39, "Ga 4s": 0.037, "Ga 4p": 0.63}}, "structure": {"cell": {"a": 4.038, "b": 5.344, "c": 8.935}, "sites": [["Ca", "4i", 0, 0, 0.3073], ["Ni", "4g", 0, 0.2436, 0], ["Ga", "2b", 0, 0.5, 0.5]], "relaxed_in": "r²SCAN", "starting_structure": "a calculated one from the Open Quantum Materials Database"}, "ground_state": {"method": "r²SCAN", "program": "our DFT code", "energy_above_hull_meV_per_atom": 1, "magnetic_order": "none"}, "notes_on_the_results": {"notes": ["Within 1.5 eV of the Fermi level the density of states, per eV and atom and averaged over about 0.1 eV, is highest (4.76) at the lower end of that range. Within 1.5 eV of the Fermi level it is lowest (0.46) at the Fermi level."]}, "run_times": {"this_property": ["Our DFT code, r²SCAN single point with density of states, 2 runs (5 atoms, 10×10×10 k-mesh, 18×18×18 k-mesh for the density of states): 22 s each on 16 vCPUs (AMD EPYC).", "Of these, the runs added for the analysis of the shells (methods run: r²SCAN) used 5.9 vCPU-minutes.", "Of these, the runs added for the analysis of the Fermi level (methods run: r²SCAN) used 5.9 vCPU-minutes.", "A calculation may also rest on runs that weren't added for it."]}}